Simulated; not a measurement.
{"material": "Nb on 6H-SiC(000-1)", "family": "contacts to silicon carbide", "design": {"semiconductor": "6H-SiC", "face": "(000-1)", "contact": "Nb"}, "name": "Nb on 6H-SiC(000-1)", "semiconductor": "6H-SiC", "semiconductor_face": "(000-1)", "contact": "Nb", "contact_structure": "bcc", "contact_space_group": "Im-3m", "spin": "none, so any magnetic order is left out", "terminating_element": null, "segregated_element": null, "method": "Periodic cells of alternating semiconductor and contact, each with two interfaces and its own orientation of the contact, which takes the strain. The learned potential PET-MAD chose each cell's endings and arrangement. Our DFT code then relaxed all but the semiconductor's middle in r²SCAN (PAW, 480 eV). A barrier joins r²SCAN's Fermi level to the bulk's HSE06 band edges through the electrostatic potential in that middle, with spin–orbit coupling in the valence edge. It is the named face's, and the interface energy is the mean of that face's and the opposite one's. The interface energy is against the bulk semiconductor and the strained contact, whose strain energy is the learned potential's, at the chemical potentials given, which are in the middle of any range that is left free, and against the pure element for any added atoms. That with no reservoir has each cell at the potentials that favour it least, of those that the two crystals allow. A relaxation has settled once its forces are under 0.12 eV/Å and the next step promises under 0.03 eV, or once they are under 0.35 eV/Å and two steps have gained under 0.03 eV.", "check_against_measurements": {"summary": "This method failed its comparison with measurements on such contacts. Against 8 published barriers of cleanly laid or reacted contacts on bare 6H-SiC, it was 0.39 eV off (root mean square), and 0.18 eV too high on average. Seven more, on oxygen-covered 3C-SiC, were 0.71 eV too low. Over all 15, the difference between two contacts was 0.51 eV off, which is worse than the 0.41 eV of predicting none, and had the right sign in only 12 of 23 pairs that differ by 0.2 eV or more. Most compounds, and interface energies, are unchecked. The calculated gaps are 0.11 to 0.14 eV under the measured ones in Hara's thesis (Kyoto University). So these values are this method's, and aren't known to be a real contact's.", "properties": {}}, "notes": ["on this polar face the barrier is rough, as the potential's slope in the semiconductor's middle is followed in a straight line to the face", "every interface is clean and at 0 K; the search lets the outer 3 to 4 Å of each crystal mix, which for a reactive metal can take up most or all of the contact, as that may be only 11 Å thick", "the search is short and can miss the lowest arrangement, and the barriers have no image lowering or band bending", "the k-mesh is shifted to leave out the zone's centre, so states at a band's very edge aren't sampled; a negative barrier means that the Fermi level lies in the band, and its size is rough", "VASP supplied the band edges' small steps from the k-mesh to the true extrema, and the spin–orbit shift", "the search could add or remove outer atoms, so the element that meets the contact needn't be the one that usually ends this face"], "electron_barrier_eV": 0.24, "hole_barrier_eV": 2.67, "hse06_band_gap_eV": 2.91, "interface_energy_J_per_m2": 0.61, "interface_energy_with_no_reservoir_J_per_m2": 0.68, "values_are": "means over the cells", "cells_without_a_result": 0, "barrier_standard_error_eV": 0.19, "barrier_standard_error_is": "from the 0.27 eV by which such a contact's cells usually scatter", "chemical_potentials_against_the_elements_eV": {"Si": -0.36, "C": -0.36, "Nb": 0.0}, "cells": [{"contact_face": "(110)", "contact_strains_percent": [-0.9, -4.7], "area_angstrom2": 65.6, "formula": "C74Nb52Si72", "electron_barrier_eV": 0.25, "hole_barrier_eV": 2.66, "interface_energy_J_per_m2": 0.55, "rough_electron_barrier_at_the_opposite_face_eV": 0.5, "k_mesh": [6, 2, 1], "largest_force_eV_per_angstrom": 0.086, "relaxation_settled": true, "thickest_mixed_layer_angstrom": 1.3, "contact_atoms": 52, "contact_atoms_over_3.6_angstrom_from_the_semiconductors": 31, "structure_from_the_learned_potential": {"lattice_angstrom": [[4.615, 2.664, 0.0], [-6.153, 10.658, 0.0], [-4.307, 3.48, 36.821]], "species": ["Nb", "Nb", "Nb", "Nb", "Nb", "Nb", "Nb", "Nb", "Nb", "C", "C", "Nb", "Nb", "Nb", "Nb", "Nb", "Nb", "Nb", "Nb", "Si", "Si", "Si", "Si", "Si", "Si", "Si", "Si", "C", "C", "C", "C", "C", "C", "C", "C", "Si", "Si", "Si", "Si", "Si", "Si", "Si", "Si", "C", "C", "C", "C", "C", "C", "C", "C", "Si", "Si", "Si", "Si", "Si", "Si", "Si", "Si", "C", "C", "C", "C", "C", "C", "C", "C", "Si", "Si", "Si", "Si", "Si", "Si", "Si", "Si", "C", "C", "C", "C", "C", "C", "C", "C", "Si", "Si", "Si", "Si", "Si", "Si", "Si", "Si", "C", "C", "C", "C", "C", "C", "C", "C", "Si", "Si", "Si", "Si", "Si", "Si", "Si", "Si", "C", "C", "C", "C", "C", "C", "C", "C", "Si", "Si", "Si", "Si", "Si", "Si", "Si", "Si", "C", "C", "C", "C", "C", "C", "C", "C", "Si", "Si", "Si", "Si", "Si", "Si", "Si", "Si", "C", "C", "C", "C", "C", "C", "C", "C", "Si", "Si", "Si", "Si", "Si", "Si", "Si", "Si", "C", "C", "C", "C", "C", "C", "C", "C", "Nb", "Nb", "Nb", "Nb", "Nb", "Nb", "Nb", "Nb", "Nb", "Nb", "Nb", "Nb", "Nb", "Nb", "Nb", "Nb", "Nb", "Nb", "Nb", "Nb", "Nb", "Nb", "Nb", "Nb", "Nb", "Nb", "Nb", "Nb", "Nb", "Nb", "Nb", "Nb", "Nb", "Nb", "Nb"], "cartesian_positions_angstrom": [[-4.572, 9.549, -15.04], [2.514, 5.46, -14.935], [-2.881, 7.184, -14.897], [-0.842, 5.075, -14.889], [-1.375, 9.728, -14.912], [1.166, 3.156, -14.875], [0.374, 7.396, -14.849], [-3.159, 11.803, -14.832], [-0.238, 0.82, -14.81], [-4.518, 7.969, -13.612], [-1.405, 8.023, -13.598], [1.482, 6.122, -12.471], [-0.142, 3.432, -12.448], [1.511, 0.941, -12.426], [2.965, 3.507, -12.422], [-1.476, 11.652, -12.42], [-3.031, 8.953, -12.406], [-1.488, 6.253, -12.364], [0.021, 8.952, -12.316], [-1.564, 4.408, -10.369], [1.498, 4.423, -10.366], [-0.03, 1.761, -10.358], [3.061, 1.778, -10.359], [-4.61, 9.795, -10.36], [-1.515, 9.806, -10.355], [0.025, 7.087, -10.352], [-3.034, 7.133, -10.347], [-3.058, 8.912, -9.768], [3.048, 3.547, -9.753], [0.025, 8.89, -9.773], [-1.533, 11.57, -9.762], [-0.027, 3.534, -9.749], [-1.526, 6.202, -9.763], [1.526, 0.896, -9.751], [1.53, 6.193, -9.736], [0.009, 8.885, -7.873], [3.067, 3.554, -7.858], [-0.008, 3.547, -7.856], [-1.533, 6.211, -7.866], [-3.068, 8.894, -7.867], [1.534, 0.896, -7.857], [-1.536, 11.559, -7.862], [1.537, 6.208, -7.85], [-1.532, 7.995, -7.268], [-4.609, 8.0, -7.268], [1.541, 7.992, -7.259], [-3.074, 10.666, -7.26], [-0.003, 0.006, -7.254], [1.534, 2.666, -7.249], [-0.003, 5.324, -7.25], [3.074, 5.325, -7.246], [-4.612, 7.995, -5.351], [-3.074, 10.66, -5.348], [-3.076, 5.331, -5.348], [-1.536, 7.995, -5.351], [-1.538, 2.663, -5.341], [-0.0, 5.328, -5.344], [0.001, 0.002, -5.345], [1.538, 2.666, -5.343], [-1.536, 11.546, -4.728], [1.54, 0.888, -4.726], [0.0, 8.883, -4.73], [-3.075, 8.883, -4.73], [1.538, 6.218, -4.725], [-1.538, 6.218, -4.727], [3.077, 3.551, -4.723], [-0.001, 3.552, -4.722], [-1.538, 11.546, -2.831], [1.538, 0.888, -2.831], [0.0, 8.882, -2.831], [-3.077, 8.882, -2.831], [1.538, 6.217, -2.831], [-1.538, 6.217, -2.831], [3.077, 3.553, -2.831], [0.0, 3.553, -2.831], [-3.077, 12.434, -2.204], [0.0, 1.776, -2.204], [-1.538, 9.77, -2.204], [-4.615, 9.77, -2.204], [0.0, 7.105, -2.204], [-3.077, 7.105, -2.204], [1.538, 4.441, -2.204], [-1.538, 4.441, -2.204], [-3.077, 12.434, -0.317], [0.0, 1.776, -0.317], [-1.538, 9.77, -0.317], [-4.615, 9.77, -0.317], [0.0, 7.105, -0.317], [-3.077, 7.105, -0.317], [1.538, 4.441, -0.317], [-1.538, 4.441, -0.317], [-4.615, 7.993, 0.307], [-3.077, 10.658, 0.307], [-3.077, 5.329, 0.307], [-1.538, 7.993, 0.307], [-1.538, 2.664, 0.307], [0.0, 5.329, 0.307], [0.0, 0.0, 0.307], [1.538, 2.664, 0.307], [-4.615, 7.993, 2.2], [-3.077, 10.658, 2.2], [-3.077, 5.329, 2.2], [-1.538, 7.993, 2.2], [-1.538, 2.664, 2.2], [0.0, 5.329, 2.2], [0.0, 0.0, 2.2], [1.538, 2.664, 2.2], [-3.077, 12.434, 2.831], [0.0, 1.776, 2.831], [-1.538, 9.77, 2.831], [-4.615, 9.77, 2.831], [0.0, 7.105, 2.831], [-3.077, 7.105, 2.831], [1.538, 4.441, 2.831], [-1.538, 4.441, 2.831], [-3.078, 12.431, 4.714], [0.001, 1.773, 4.714], [-1.54, 9.768, 4.713], [-4.617, 9.767, 4.714], [0.0, 7.104, 4.711], [-3.078, 7.104, 4.712], [1.54, 4.438, 4.712], [-1.537, 4.439, 4.712], [-1.54, 11.544, 5.352], [1.538, 0.885, 5.353], [-0.001, 8.88, 5.347], [-3.079, 8.88, 5.35], [1.54, 6.214, 5.346], [-1.538, 6.215, 5.345], [3.078, 3.55, 5.352], [0.002, 3.55, 5.349], [1.54, 6.214, 7.217], [-1.541, 6.216, 7.216], [0.005, 3.548, 7.221], [3.081, 3.547, 7.225], [-0.006, 8.881, 7.219], [-3.082, 8.88, 7.224], [-4.614, 11.54, 7.227], [-1.541, 11.541, 7.226], [1.534, 7.991, 7.847], [0.0, 5.326, 7.849], [-1.544, 7.99, 7.852], [-1.534, 2.661, 7.858], [-0.005, 10.655, 7.862], [1.544, 2.66, 7.866], [-6.151, 10.653, 7.869], [-3.079, 10.654, 7.868], [1.531, 7.989, 9.718], [0.005, 5.328, 9.72], [-1.553, 7.984, 9.729], [-1.522, 2.663, 9.732], [1.561, 2.66, 9.744], [-0.015, 10.646, 9.743], [-6.139, 10.649, 9.75], [-3.079, 10.647, 9.75], [-1.545, 6.213, 10.369], [1.547, 6.223, 10.373], [-0.017, 8.868, 10.377], [-3.097, 8.865, 10.391], [0.022, 3.562, 10.388], [-1.553, 11.532, 10.407], [3.1, 3.558, 10.407], [-4.608, 11.541, 10.414], [-0.019, 7.053, 12.051], [-1.526, 4.449, 12.053], [-3.124, 7.004, 12.069], [1.588, 4.506, 12.076], [-1.602, 9.66, 12.086], [-4.646, 9.701, 12.097], [0.079, 1.871, 12.094], [3.109, 1.827, 12.113], [1.531, 7.041, 14.47], [-1.646, 6.791, 14.482], [0.091, 4.624, 14.482], [-0.237, 9.185, 14.522], [-2.185, 11.223, 14.55], [-5.489, 10.884, 14.556], [3.302, 4.898, 14.539], [-3.489, 8.881, 14.564], [1.944, 2.561, 14.604], [-0.085, 6.899, 16.944], [-1.459, 4.53, 16.943], [1.779, 4.821, 16.955], [-1.94, 8.978, 16.992], [-3.319, 6.605, 16.968], [-3.834, 11.03, 17.037], [-0.578, 11.342, 17.019], [0.408, 2.434, 16.99], [3.675, 2.725, 17.021], [-1.673, 6.76, 19.464], [1.565, 7.064, 19.455], [0.175, 4.697, 19.438], [-3.561, 8.818, 19.454], [-0.304, 9.127, 19.465], [-5.463, 10.862, 19.477], [-2.215, 11.176, 19.472], [-1.166, 2.304, 19.409], [2.042, 2.6, 19.429]]}, "structure_relaxed_in_r2scan": {"lattice_angstrom": [[4.615, 2.664, 0.0], [-6.153, 10.658, 0.0], [-4.357, 3.534, 36.719]], "species": ["Nb", "Nb", "Nb", "Nb", "Nb", "Nb", "Nb", "Nb", "Nb", "C", "C", "Nb", "Nb", "Nb", "Nb", "Nb", "Nb", "Nb", "Nb", "Si", "Si", "Si", "Si", "Si", "Si", "Si", "Si", "C", "C", "C", "C", "C", "C", "C", "C", "Si", "Si", "Si", "Si", "Si", "Si", "Si", "Si", "C", "C", "C", "C", "C", "C", "C", "C", "Si", "Si", "Si", "Si", "Si", "Si", "Si", "Si", "C", "C", "C", "C", "C", "C", "C", "C", "Si", "Si", "Si", "Si", "Si", "Si", "Si", "Si", "C", "C", "C", "C", "C", "C", "C", "C", "Si", "Si", "Si", "Si", "Si", "Si", "Si", "Si", "C", "C", "C", "C", "C", "C", "C", "C", "Si", "Si", "Si", "Si", "Si", "Si", "Si", "Si", "C", "C", "C", "C", "C", "C", "C", "C", "Si", "Si", "Si", "Si", "Si", "Si", "Si", "Si", "C", "C", "C", "C", "C", "C", "C", "C", "Si", "Si", "Si", "Si", "Si", "Si", "Si", "Si", "C", "C", "C", "C", "C", "C", "C", "C", "Si", "Si", "Si", "Si", "Si", "Si", "Si", "Si", "C", "C", "C", "C", "C", "C", "C", "C", "Nb", "Nb", "Nb", "Nb", "Nb", "Nb", "Nb", "Nb", "Nb", "Nb", "Nb", "Nb", "Nb", "Nb", "Nb", "Nb", "Nb", "Nb", "Nb", "Nb", "Nb", "Nb", "Nb", "Nb", "Nb", "Nb", "Nb", "Nb", "Nb", "Nb", "Nb", "Nb", "Nb", "Nb", "Nb"], "cartesian_positions_angstrom": [[-4.563, 9.532, -15.069], [2.537, 5.393, -14.904], [-2.877, 7.156, -14.899], [-0.873, 5.013, -14.836], [-1.346, 9.7, -14.946], [1.198, 3.094, -14.864], [0.374, 7.346, -14.839], [-3.135, 11.768, -14.839], [-0.219, 0.79, -14.806], [-4.511, 7.964, -13.619], [-1.392, 7.99, -13.608], [1.491, 6.172, -12.478], [-0.15, 3.45, -12.471], [1.504, 0.922, -12.434], [2.94, 3.481, -12.417], [-1.472, 11.64, -12.469], [-3.008, 8.946, -12.435], [-1.48, 6.267, -12.341], [0.047, 8.959, -12.335], [-1.561, 4.406, -10.391], [1.49, 4.431, -10.394], [-0.028, 1.768, -10.389], [3.06, 1.773, -10.389], [-4.617, 9.793, -10.39], [-1.514, 9.819, -10.374], [0.033, 7.093, -10.365], [-3.034, 7.143, -10.359], [-3.059, 8.92, -9.759], [3.048, 3.548, -9.758], [0.025, 8.899, -9.765], [-1.536, 11.574, -9.744], [-0.025, 3.536, -9.733], [-1.526, 6.208, -9.753], [1.524, 0.894, -9.749], [1.532, 6.198, -9.716], [0.009, 8.889, -7.878], [3.064, 3.555, -7.873], [-0.011, 3.548, -7.86], [-1.535, 6.214, -7.872], [-3.071, 8.899, -7.871], [1.532, 0.896, -7.868], [-1.539, 11.562, -7.864], [1.535, 6.212, -7.849], [-1.534, 8.0, -7.26], [-4.611, 8.003, -7.256], [1.539, 7.997, -7.245], [-3.077, 10.67, -7.247], [-0.006, 0.01, -7.245], [1.532, 2.667, -7.242], [-0.005, 5.326, -7.237], [3.071, 5.324, -7.234], [-4.613, 7.997, -5.354], [-3.077, 10.662, -5.35], [-3.077, 5.332, -5.35], [-1.537, 7.996, -5.356], [-1.541, 2.662, -5.344], [-0.004, 5.328, -5.346], [-0.003, 0.004, -5.35], [1.536, 2.666, -5.348], [-1.538, 11.548, -4.721], [1.537, 0.889, -4.719], [-0.001, 8.885, -4.722], [-3.075, 8.884, -4.723], [1.536, 6.219, -4.718], [-1.54, 6.221, -4.719], [3.074, 3.552, -4.716], [-0.002, 3.553, -4.716], [-1.538, 11.546, -2.831], [1.538, 0.888, -2.831], [0.0, 8.882, -2.831], [-3.077, 8.882, -2.831], [1.538, 6.217, -2.831], [-1.538, 6.217, -2.831], [3.077, 3.553, -2.831], [0.0, 3.553, -2.831], [-3.077, 12.434, -2.204], [0.0, 1.776, -2.204], [-1.538, 9.77, -2.204], [-4.615, 9.77, -2.204], [0.0, 7.105, -2.204], [-3.077, 7.105, -2.204], [1.538, 4.441, -2.204], [-1.538, 4.441, -2.204], [-3.077, 12.434, -0.317], [0.0, 1.776, -0.317], [-1.538, 9.77, -0.317], [-4.615, 9.77, -0.317], [0.0, 7.105, -0.317], [-3.077, 7.105, -0.317], [1.538, 4.441, -0.317], [-1.538, 4.441, -0.317], [-4.615, 7.993, 0.307], [-3.077, 10.658, 0.307], [-3.077, 5.329, 0.307], [-1.538, 7.993, 0.307], [-1.538, 2.664, 0.307], [0.0, 5.329, 0.307], [0.0, 0.0, 0.307], [1.538, 2.664, 0.307], [-4.615, 7.993, 2.2], [-3.077, 10.658, 2.2], [-3.077, 5.329, 2.2], [-1.538, 7.993, 2.2], [-1.538, 2.664, 2.2], [0.0, 5.329, 2.2], [0.0, 0.0, 2.2], [1.538, 2.664, 2.2], [-3.077, 12.434, 2.831], [0.0, 1.776, 2.831], [-1.538, 9.77, 2.831], [-4.615, 9.77, 2.831], [0.0, 7.105, 2.831], [-3.077, 7.105, 2.831], [1.538, 4.441, 2.831], [-1.538, 4.441, 2.831], [-3.076, 12.432, 4.719], [0.002, 1.774, 4.718], [-1.54, 9.769, 4.718], [-4.616, 9.768, 4.719], [0.0, 7.104, 4.717], [-3.078, 7.104, 4.718], [1.54, 4.439, 4.717], [-1.537, 4.439, 4.717], [-1.539, 11.544, 5.352], [1.539, 0.886, 5.352], [-0.001, 8.88, 5.349], [-3.079, 8.88, 5.351], [1.54, 6.215, 5.348], [-1.538, 6.216, 5.347], [3.078, 3.551, 5.35], [0.002, 3.55, 5.349], [1.542, 6.214, 7.231], [-1.54, 6.215, 7.231], [0.006, 3.548, 7.234], [3.083, 3.548, 7.237], [-0.005, 8.88, 7.234], [-3.082, 8.879, 7.238], [-4.612, 11.542, 7.239], [-1.54, 11.543, 7.24], [1.536, 7.99, 7.852], [0.003, 5.326, 7.854], [-1.544, 7.99, 7.858], [-1.532, 2.661, 7.861], [-0.004, 10.654, 7.867], [1.545, 2.662, 7.865], [-6.15, 10.655, 7.868], [-3.078, 10.654, 7.869], [1.532, 7.983, 9.737], [0.007, 5.321, 9.738], [-1.554, 7.98, 9.749], [-1.52, 2.659, 9.75], [1.562, 2.659, 9.759], [-0.014, 10.644, 9.762], [-6.138, 10.651, 9.765], [-3.08, 10.647, 9.767], [-1.54, 6.208, 10.37], [1.55, 6.218, 10.376], [-0.014, 8.866, 10.382], [-3.095, 8.866, 10.4], [0.023, 3.558, 10.396], [-1.55, 11.536, 10.408], [3.098, 3.556, 10.412], [-4.609, 11.543, 10.414], [-0.015, 7.063, 12.01], [-1.534, 4.471, 12.015], [-3.111, 7.001, 12.028], [1.563, 4.523, 12.036], [-1.589, 9.662, 12.051], [-4.634, 9.71, 12.072], [0.044, 1.865, 12.059], [3.105, 1.819, 12.071], [1.554, 7.067, 14.41], [-1.61, 6.834, 14.426], [0.098, 4.625, 14.425], [-0.203, 9.226, 14.484], [-2.216, 11.219, 14.498], [-5.521, 10.89, 14.503], [3.286, 4.894, 14.487], [-3.484, 8.882, 14.54], [1.922, 2.564, 14.544], [-0.063, 6.921, 16.846], [-1.417, 4.56, 16.855], [1.809, 4.835, 16.888], [-1.923, 9.005, 16.911], [-3.306, 6.628, 16.886], [-3.855, 11.014, 16.994], [-0.574, 11.362, 16.965], [0.406, 2.417, 16.933], [3.64, 2.695, 16.972], [-1.684, 6.802, 19.375], [1.57, 7.092, 19.368], [0.178, 4.724, 19.328], [-3.579, 8.824, 19.365], [-0.322, 9.15, 19.377], [-5.495, 10.847, 19.396], [-2.237, 11.158, 19.398], [-1.167, 2.338, 19.315], [2.04, 2.592, 19.348]]}}, {"contact_face": "(110)", "contact_strains_percent": [-0.2, -6.8], "area_angstrom2": 57.4, "formula": "C64Nb46Si63", "electron_barrier_eV": 0.24, "hole_barrier_eV": 2.67, "interface_energy_J_per_m2": 0.68, "rough_electron_barrier_at_the_opposite_face_eV": 0.53, "k_mesh": [6, 4, 1], "largest_force_eV_per_angstrom": 0.081, "relaxation_settled": true, "thickest_mixed_layer_angstrom": 1.3, "contact_atoms": 46, "contact_atoms_over_3.6_angstrom_from_the_semiconductors": 28, "structure_from_the_learned_potential": {"lattice_angstrom": [[4.615, 2.664, 0.0], [-7.692, 7.993, 0.0], [0.873, -3.418, 36.854]], "species": ["Nb", "Nb", "Nb", "Nb", "Nb", "Nb", "Nb", "Nb", "C", "Nb", "Nb", "Nb", "Nb", "Nb", "Nb", "Nb", "Si", "Si", "Si", "Si", "Si", "Si", "Si", "C", "C", "C", "C", "C", "C", "C", "Si", "Si", "Si", "Si", "Si", "Si", "Si", "C", "C", "C", "C", "C", "C", "C", "Si", "Si", "Si", "Si", "Si", "Si", "Si", "C", "C", "C", "C", "C", "C", "C", "Si", "Si", "Si", "Si", "Si", "Si", "Si", "C", "C", "C", "C", "C", "C", "C", "Si", "Si", "Si", "Si", "Si", "Si", "Si", "C", "C", "C", "C", "C", "C", "C", "Si", "Si", "Si", "Si", "Si", "Si", "Si", "C", "C", "C", "C", "C", "C", "C", "Si", "Si", "Si", "Si", "Si", "Si", "Si", "C", "C", "C", "C", "C", "C", "C", "Si", "Si", "Si", "Si", "Si", "Si", "Si", "C", "C", "C", "C", "C", "C", "C", "Si", "Si", "Si", "Si", "Si", "Si", "Si", "C", "C", "C", "C", "C", "C", "C", "Nb", "Nb", "Nb", "Nb", "Nb", "Nb", "Nb", "Nb", "Nb", "Nb", "Nb", "Nb", "Nb", "Nb", "Nb", "Nb", "Nb", "Nb", "Nb", "Nb", "Nb", "Nb", "Nb", "Nb", "Nb", "Nb", "Nb", "Nb", "Nb", "Nb", "Nb"], "cartesian_positions_angstrom": [[-4.5, 9.593, -15.006], [-5.874, 7.136, -14.958], [-0.494, 5.516, -14.917], [-3.844, 5.135, -14.906], [-1.85, 3.219, -14.833], [-0.004, 1.19, -14.806], [1.364, 3.537, -14.773], [-2.613, 7.453, -14.843], [-4.439, 7.981, -13.598], [-1.606, 6.104, -12.459], [-3.207, 3.444, -12.432], [1.63, 0.992, -12.423], [3.074, 3.619, -12.41], [-0.082, 3.516, -12.403], [-3.032, 8.998, -12.359], [-4.603, 6.252, -12.365], [-0.023, 7.079, -10.37], [-3.057, 7.108, -10.373], [-1.574, 4.426, -10.363], [-0.001, 1.776, -10.354], [1.518, 4.427, -10.351], [3.091, 1.8, -10.35], [-6.122, 7.136, -10.351], [-4.604, 6.211, -9.773], [-3.057, 8.896, -9.774], [-1.552, 6.203, -9.75], [-0.022, 3.549, -9.752], [-3.101, 3.538, -9.748], [1.553, 0.909, -9.754], [3.074, 3.561, -9.748], [-4.609, 6.214, -7.872], [-3.069, 8.887, -7.872], [-1.541, 6.211, -7.858], [-0.007, 3.554, -7.857], [-3.084, 3.549, -7.856], [1.543, 0.898, -7.858], [3.076, 3.56, -7.855], [-4.609, 7.994, -7.267], [-1.535, 7.994, -7.263], [0.003, 0.004, -7.261], [-3.079, 5.326, -7.254], [-0.004, 5.328, -7.249], [1.537, 2.67, -7.254], [-1.542, 2.667, -7.25], [-4.612, 7.994, -5.351], [-3.077, 5.33, -5.346], [-1.536, 7.995, -5.35], [-1.539, 2.666, -5.343], [-0.0, 5.329, -5.343], [0.002, 0.001, -5.348], [1.539, 2.667, -5.345], [1.541, 0.889, -4.728], [-4.614, 6.218, -4.727], [-3.075, 8.882, -4.729], [-3.078, 3.553, -4.724], [-1.538, 6.218, -4.726], [3.078, 3.553, -4.726], [-0.0, 3.552, -4.723], [1.538, 0.888, -2.831], [-4.615, 6.217, -2.831], [-3.077, 8.882, -2.831], [-3.077, 3.553, -2.831], [-1.538, 6.217, -2.831], [3.077, 3.553, -2.831], [0.0, 3.553, -2.831], [0.0, 1.776, -2.204], [-6.153, 7.105, -2.204], [-4.615, 9.77, -2.204], [0.0, 7.105, -2.204], [-3.077, 7.105, -2.204], [1.538, 4.441, -2.204], [-1.538, 4.441, -2.204], [0.0, 1.776, -0.317], [-6.153, 7.105, -0.317], [-4.615, 9.77, -0.317], [0.0, 7.105, -0.317], [-3.077, 7.105, -0.317], [1.538, 4.441, -0.317], [-1.538, 4.441, -0.317], [-4.615, 7.993, 0.307], [-3.077, 5.329, 0.307], [-1.538, 7.993, 0.307], [-1.538, 2.664, 0.307], [0.0, 5.329, 0.307], [0.0, 0.0, 0.307], [1.538, 2.664, 0.307], [-4.615, 7.993, 2.2], [-3.077, 5.329, 2.2], [-1.538, 7.993, 2.2], [-1.538, 2.664, 2.2], [0.0, 5.329, 2.2], [0.0, 0.0, 2.2], [1.538, 2.664, 2.2], [0.0, 1.776, 2.831], [-6.153, 7.105, 2.831], [-4.615, 9.77, 2.831], [0.0, 7.105, 2.831], [-3.077, 7.105, 2.831], [1.538, 4.441, 2.831], [-1.538, 4.441, 2.831], [0.001, 1.774, 4.713], [-6.154, 7.102, 4.713], [-4.615, 9.767, 4.713], [-0.001, 7.103, 4.712], [-3.078, 7.103, 4.713], [1.539, 4.439, 4.712], [-1.539, 4.44, 4.712], [1.539, 0.885, 5.35], [-4.617, 6.215, 5.35], [-3.077, 8.879, 5.351], [-3.077, 3.551, 5.347], [-1.54, 6.216, 5.349], [3.078, 3.549, 5.349], [0.0, 3.55, 5.348], [-3.08, 3.551, 7.22], [-0.0, 3.55, 7.22], [3.079, 3.548, 7.221], [-6.15, 8.876, 7.223], [-3.077, 8.876, 7.224], [-1.543, 6.216, 7.222], [-4.618, 6.214, 7.224], [-0.004, 5.326, 7.852], [-1.539, 2.66, 7.852], [-3.081, 5.326, 7.858], [1.54, 2.66, 7.858], [-7.688, 7.989, 7.863], [-1.54, 7.991, 7.864], [-4.614, 7.989, 7.866], [-1.537, 2.661, 9.723], [-0.01, 5.325, 9.726], [1.551, 2.66, 9.731], [-3.09, 5.322, 9.737], [-7.672, 7.986, 9.741], [-4.604, 7.985, 9.746], [-1.543, 7.985, 9.745], [-3.088, 3.547, 10.375], [0.004, 3.555, 10.375], [-1.556, 6.205, 10.385], [3.095, 3.558, 10.388], [-4.63, 6.206, 10.4], [-6.133, 8.882, 10.404], [-3.072, 8.875, 10.41], [1.539, 4.425, 12.052], [-1.578, 4.365, 12.06], [0.048, 1.825, 12.074], [-0.068, 7.003, 12.078], [-3.119, 7.028, 12.092], [3.161, 1.863, 12.09], [-6.122, 7.15, 12.11], [-0.046, 4.266, 14.476], [-1.466, 1.894, 14.486], [-3.266, 3.969, 14.505], [-3.932, 8.253, 14.564], [-5.231, 5.954, 14.561], [1.762, 2.204, 14.545], [-1.908, 6.301, 14.559], [-7.277, 7.895, 14.616], [1.569, 4.419, 16.96], [0.214, 2.081, 16.994], [-0.344, 6.43, 16.983], [-1.695, 4.089, 16.958], [-2.282, 8.424, 17.064], [-3.62, 6.103, 17.03], [3.471, 2.407, 17.032], [-5.558, 8.074, 17.062], [-0.055, 4.25, 19.448], [-1.391, 1.937, 19.473], [-1.992, 6.233, 19.438], [-3.325, 3.904, 19.451], [-3.915, 8.253, 19.55], [-5.277, 5.906, 19.502], [1.879, 2.275, 19.516], [-7.171, 7.927, 19.543]]}, "structure_relaxed_in_r2scan": {"lattice_angstrom": [[4.615, 2.664, 0.0], [-7.692, 7.993, 0.0], [0.862, -3.329, 36.759]], "species": ["Nb", "Nb", "Nb", "Nb", "Nb", "Nb", "Nb", "Nb", "C", "Nb", "Nb", "Nb", "Nb", "Nb", "Nb", "Nb", "Si", "Si", "Si", "Si", "Si", "Si", "Si", "C", "C", "C", "C", "C", "C", "C", "Si", "Si", "Si", "Si", "Si", "Si", "Si", "C", "C", "C", "C", "C", "C", "C", "Si", "Si", "Si", "Si", "Si", "Si", "Si", "C", "C", "C", "C", "C", "C", "C", "Si", "Si", "Si", "Si", "Si", "Si", "Si", "C", "C", "C", "C", "C", "C", "C", "Si", "Si", "Si", "Si", "Si", "Si", "Si", "C", "C", "C", "C", "C", "C", "C", "Si", "Si", "Si", "Si", "Si", "Si", "Si", "C", "C", "C", "C", "C", "C", "C", "Si", "Si", "Si", "Si", "Si", "Si", "Si", "C", "C", "C", "C", "C", "C", "C", "Si", "Si", "Si", "Si", "Si", "Si", "Si", "C", "C", "C", "C", "C", "C", "C", "Si", "Si", "Si", "Si", "Si", "Si", "Si", "C", "C", "C", "C", "C", "C", "C", "Nb", "Nb", "Nb", "Nb", "Nb", "Nb", "Nb", "Nb", "Nb", "Nb", "Nb", "Nb", "Nb", "Nb", "Nb", "Nb", "Nb", "Nb", "Nb", "Nb", "Nb", "Nb", "Nb", "Nb", "Nb", "Nb", "Nb", "Nb", "Nb", "Nb", "Nb"], "cartesian_positions_angstrom": [[-4.5, 9.559, -15.007], [-5.87, 7.073, -14.931], [-0.468, 5.409, -14.886], [-3.889, 5.03, -14.865], [-1.831, 3.131, -14.838], [0.017, 1.14, -14.806], [1.383, 3.489, -14.782], [-2.645, 7.359, -14.82], [-4.435, 7.955, -13.596], [-1.581, 6.163, -12.45], [-3.205, 3.462, -12.454], [1.623, 0.973, -12.462], [3.071, 3.593, -12.425], [-0.091, 3.496, -12.392], [-3.01, 8.997, -12.383], [-4.565, 6.267, -12.345], [-0.012, 7.078, -10.39], [-3.047, 7.122, -10.379], [-1.577, 4.434, -10.393], [0.001, 1.768, -10.382], [1.524, 4.436, -10.384], [3.082, 1.803, -10.373], [-6.12, 7.148, -10.37], [-4.6, 6.217, -9.764], [-3.057, 8.908, -9.766], [-1.545, 6.21, -9.735], [-0.018, 3.55, -9.76], [-3.094, 3.541, -9.734], [1.552, 0.912, -9.733], [3.072, 3.564, -9.742], [-4.609, 6.218, -7.88], [-3.068, 8.893, -7.876], [-1.542, 6.215, -7.86], [-0.007, 3.556, -7.874], [-3.084, 3.551, -7.86], [1.543, 0.901, -7.859], [3.074, 3.562, -7.863], [-4.608, 7.998, -7.256], [-1.535, 7.998, -7.252], [0.002, 0.008, -7.248], [-3.08, 5.329, -7.241], [-0.005, 5.328, -7.24], [1.536, 2.675, -7.243], [-1.541, 2.669, -7.242], [-4.612, 7.997, -5.355], [-3.079, 5.331, -5.348], [-1.538, 7.998, -5.353], [-1.539, 2.668, -5.348], [-0.002, 5.33, -5.347], [-0.0, 0.004, -5.351], [1.537, 2.67, -5.349], [1.539, 0.892, -4.722], [-4.616, 6.221, -4.72], [-3.076, 8.885, -4.721], [-3.078, 3.555, -4.718], [-1.54, 6.221, -4.719], [3.076, 3.556, -4.719], [-0.001, 3.555, -4.716], [1.538, 0.888, -2.831], [-4.615, 6.217, -2.831], [-3.077, 8.882, -2.831], [-3.077, 3.553, -2.831], [-1.538, 6.217, -2.831], [3.077, 3.553, -2.831], [0.0, 3.553, -2.831], [0.0, 1.776, -2.204], [-6.153, 7.105, -2.204], [-4.615, 9.77, -2.204], [0.0, 7.105, -2.204], [-3.077, 7.105, -2.204], [1.538, 4.441, -2.204], [-1.538, 4.441, -2.204], [0.0, 1.776, -0.317], [-6.153, 7.105, -0.317], [-4.615, 9.77, -0.317], [0.0, 7.105, -0.317], [-3.077, 7.105, -0.317], [1.538, 4.441, -0.317], [-1.538, 4.441, -0.317], [-4.615, 7.993, 0.307], [-3.077, 5.329, 0.307], [-1.538, 7.993, 0.307], [-1.538, 2.664, 0.307], [0.0, 5.329, 0.307], [0.0, 0.0, 0.307], [1.538, 2.664, 0.307], [-4.615, 7.993, 2.2], [-3.077, 5.329, 2.2], [-1.538, 7.993, 2.2], [-1.538, 2.664, 2.2], [0.0, 5.329, 2.2], [0.0, 0.0, 2.2], [1.538, 2.664, 2.2], [0.0, 1.776, 2.831], [-6.153, 7.105, 2.831], [-4.615, 9.77, 2.831], [0.0, 7.105, 2.831], [-3.077, 7.105, 2.831], [1.538, 4.441, 2.831], [-1.538, 4.441, 2.831], [0.001, 1.774, 4.717], [-6.154, 7.102, 4.718], [-4.614, 9.767, 4.717], [-0.001, 7.103, 4.718], [-3.078, 7.103, 4.718], [1.539, 4.439, 4.717], [-1.538, 4.438, 4.718], [1.539, 0.885, 5.349], [-4.616, 6.214, 5.351], [-3.077, 8.879, 5.35], [-3.077, 3.55, 5.349], [-1.54, 6.214, 5.35], [3.078, 3.55, 5.348], [0.001, 3.55, 5.349], [-3.08, 3.548, 7.235], [0.001, 3.547, 7.234], [3.08, 3.546, 7.233], [-6.15, 8.875, 7.235], [-3.076, 8.876, 7.236], [-1.543, 6.213, 7.236], [-4.618, 6.212, 7.238], [-0.004, 5.323, 7.858], [-1.539, 2.658, 7.857], [-3.081, 5.324, 7.863], [1.542, 2.658, 7.86], [-7.688, 7.988, 7.862], [-1.541, 7.988, 7.866], [-4.614, 7.988, 7.866], [-1.537, 2.652, 9.743], [-0.009, 5.317, 9.747], [1.552, 2.652, 9.749], [-3.09, 5.318, 9.756], [-7.674, 7.982, 9.754], [-4.606, 7.982, 9.762], [-1.544, 7.982, 9.762], [-3.083, 3.54, 10.379], [0.006, 3.545, 10.379], [-1.552, 6.202, 10.392], [3.093, 3.549, 10.394], [-4.628, 6.204, 10.4], [-6.14, 8.878, 10.407], [-3.076, 8.873, 10.407], [1.525, 4.442, 12.013], [-1.574, 4.378, 12.014], [0.017, 1.832, 12.033], [-0.044, 7.016, 12.037], [-3.101, 7.036, 12.064], [3.126, 1.846, 12.054], [-6.132, 7.136, 12.068], [-0.036, 4.29, 14.432], [-1.47, 1.91, 14.432], [-3.257, 3.984, 14.478], [-3.939, 8.257, 14.508], [-5.249, 5.938, 14.507], [1.751, 2.211, 14.488], [-1.907, 6.282, 14.557], [-7.292, 7.913, 14.556], [1.581, 4.428, 16.889], [0.229, 2.087, 16.902], [-0.332, 6.46, 16.948], [-1.694, 4.102, 16.9], [-2.276, 8.447, 17.024], [-3.599, 6.139, 17.006], [3.468, 2.394, 16.959], [-5.567, 8.074, 16.995], [-0.057, 4.237, 19.379], [-1.373, 1.968, 19.388], [-1.98, 6.228, 19.383], [-3.353, 3.884, 19.386], [-3.887, 8.289, 19.483], [-5.265, 5.933, 19.422], [1.91, 2.32, 19.409], [-7.161, 7.976, 19.468]]}}], "notes_on_the_results": {"notes": ["the search could add or remove atoms at the chemical potentials given, as if from a reservoir, and the interface energy includes what that gained; had the two crystals been their only source, with pure elements left over, the same cells would give 0.68 J/m², or less if those elements reacted in turn"]}, "run_times": ["structure search with the learned potential PET-MAD, 4 runs (64 to 198 atoms): 277 to 1,212 s each on 16 vCPUs (AMD EPYC).", "r²SCAN relaxation in our DFT code, 2 runs (173 to 198 atoms): 378 to 677 s each on 16 vCPUs (Intel Xeon).", "r²SCAN single point in our DFT code (198 atoms): 961 s on 16 vCPUs (Intel Xeon).", "r²SCAN single point in our DFT code (173 atoms): 502 s on 16 vCPUs (Intel Xeon)."]}